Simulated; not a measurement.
{"formula": "C3H7MnNO7", "space_group": "P2_12_12_1", "property": "Bader charges", "method": {"name": "r²SCAN+U+rVV10 (U = 1.7 eV on Mn), with Bader's analysis of the density", "program": "our DFT code", "known_error": "In our tests on over 100 crystals, our DFT code's and VASP's mean charges of an element differed by 0.01 e in the median, and by about 0.3 e at most, in perchlorates, where our DFT code's match a calculation with all the electrons."}, "notes": ["Sites are numbered by element in the order of the structure's list, and are given only where an element's atoms differ by 0.05 e or more.", "A Bader charge is not an oxidation state: in a salt it's usually smaller, and in an alloy it also counts how the atoms share the space.", "Our own script averages the atoms' charges, and gives any maximum of the density on a bond between two like atoms of a non-metal or metalloid to those atoms.", "The remaining notes are on the crystal's structure and ground state.", "In our tests on oxides of divalent Mn or Ni, the gap in r²SCAN with a U was mostly too narrow, by up to 1.8 eV.", "r²SCAN+U+rVV10 can choose the wrong magnetic order, or give one to a crystal that really has none."], "structure": {"cell": {"a": 7.762, "b": 7.889, "c": 12.811}, "sites": [["N", "4a", 0.0027, 0.1356, 0.2682], ["H", "4a", 0.02, 0.6454, 0.7068], ["H", "4a", 0.0629, 0.1046, 0.338], ["H", "4a", 0.0858, 0.7321, 0.219], ["H", "4a", 0.0948, 0.174, 0.2132], ["H", "4a", 0.0838, 0.814, 0.0321], ["H", "4a", 0.2005, 0.5343, 0.2894], ["H", "4a", 0.216, 0.665, 0.4847], ["Mn", "4a", 0.0661, 0.9923, 0.588], ["C", "4a", 0.0974, 0.2146, 0.7708], ["C", "4a", 0.191, 0.2993, 0.0461], ["C", "4a", 0.1727, 0.7916, 0.966], ["O", "4a", 0.0425, 0.3595, 0.0438], ["O", "4a", 0.0826, 0.4919, 0.2723], ["O", "4a", 0.1175, 0.3607, 0.8089], ["O", "4a", 0.1351, 0.6797, 0.9008], ["O", "4a", 0.1941, 0.1172, 0.4612], ["O", "4a", 0.2017, 0.1448, 0.7092], ["O", "4a", 0.2433, 0.1975, 0.1156]], "relaxed_in": "r²SCAN+U+rVV10 (U = 1.7 eV on Mn)", "starting_structure": "a measured one from the Crystallography Open Database"}, "values": {"mean_charges_e": {"N": -0.64, "H": 0.35, "Mn": 1.61, "C": 1.71, "O": -1.22}, "charges_of_unlike_sites_e": {"H1": 0.09, "H2": 0.52, "H3": 0.5, "H4": 0.54, "H5": 0.06, "H6": 0.64, "H7": 0.08, "O1": -1.29, "O2": -0.77, "O3": -1.29, "O4": -1.29, "O5": -1.3, "O6": -1.29, "O7": -1.3}, "mean_basin_volumes_Å3": {"N": 12.2, "H": 4.1, "Mn": 10.1, "C": 6.4, "O": 16.5}}, "ground_state": {"method": "r²SCAN+U+rVV10", "program": "our DFT code", "energy_above_hull_meV_per_atom": 227, "magnetic_order": "antiferromagnetic"}, "notes_on_the_results": {"notes": ["The basins leave out 5% of the cell, where the density is under 0.001 electrons per bohr³."]}, "run_times": {"this_property": ["Our DFT code, r²SCAN+U+rVV10 single point with Bader charges (76 atoms, 75 k-points, spin-polarised): 5.8 min on 16 vCPUs (Intel Xeon)."]}}